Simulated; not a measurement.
{"formula": "Sr2Zn3GaSn4", "space_group": "P-4m2", "property": "optical response and colour of a metal", "method": {"name": "r²SCAN", "program": "dft", "known_error": "In our tests on 21 metals, its reflectance near 633 nm missed the measured one by 4 percentage points in the median, but by 19 to 28 in copper, TiN and AuAl₂, and in an earlier test by 38 in VN."}, "notes": ["The spectrum is that of independent particles, without local fields or spin–orbit coupling. The free electrons' damping isn't calculated, but taken as 0.1 eV. The transitions between bands are smeared by 0.1 eV, and their lifetimes, which would smooth peaks and dips, are left out.", "A reflectance is a flat surface's at normal incidence, and the colour is that of its mirror reflection in daylight. They and ε are means over polarisations. The film is free-standing and has that mean ε, and the sunlight is AM1.5G. The sphere is far smaller than the wavelength, and a value for a range is a mean over photon energy.", "The lowest plasmon is taken as the first energy at which ε₁ rises through zero with an ε₂ under 2, or under 5 if that zero is sharp. The strongest peak of energy loss can lie far higher. Over 8 eV ε₁ often grazes zero, so the plasmon can be many eV wide, and another zero could have counted. Its energy hasn't been tested against measurement.", "The remaining notes are on the crystal's structure and ground state.", "r²SCAN puts grey tin, the reference for Sn, about 0.1 eV per atom too far below white tin, the metal (against the real difference in Mehl et al., arXiv:2010.07168). So a metal's formation energy can be about 0.1 eV too high for each Sn atom, as our fit to measured intermetallics also finds, with a wide scatter. That changes its energy above the hull only where elemental Sn is a competing phase."], "values": {"unscreened_plasma_energy_of_free_electrons_eV": 5.08, "least_unscreened_plasma_energy_over_polarisations_eV": 1.3, "polarisation_of_plasmon_and_onset": "across c", "lowest_plasmon_eV": 12.3, "interband_onset_eV": null, "reflectance_percent": {"450 nm": 58, "550 nm": 57, "633 nm": 56, "650 nm": 56}, "permittivity_at_633_nm": {"ε1": 6.0, "ε2": 25}, "interband_ε2": {"0.5 eV": 34, "0.75 eV": 14, "1 eV": 16, "1.25 eV": 15, "1.5 eV": 17, "2 eV": 25, "3 eV": 22, "5 eV": 4.8}, "colour_CIELAB": {"L*": 80, "a*": 1, "b*": -1, "C*": 1}, "sunlight_absorbed_by_an_opaque_piece_percent": 40, "daylight_through_a_10_nm_film_percent": 18, "width_of_hyperbolic_range_eV": 0.79, "absorption_of_a_small_sphere_in_water_um2_per_um3": {"400 to 700 nm": 11, "700 to 1350 nm": 4.9}, "mean_interband_ε2_from_800_to_2500_nm": 17}, "structure": {"cell": {"a": 4.73, "c": 11.088}, "sites": [["Sr", "2g", 0, 0.5, 0.2452], ["Zn", "1a", 0, 0, 0], ["Zn", "2g", 0, 0.5, 0.6339], ["Ga", "1b", 0.5, 0.5, 0], ["Sn", "1c", 0.5, 0.5, 0.5], ["Sn", "1d", 0, 0, 0.5], ["Sn", "2g", 0, 0.5, 0.8696]], "relaxed_in": "r²SCAN", "starting_structure": "a calculated one from the Alexandria database"}, "ground_state": {"method": "r²SCAN", "program": "dft", "energy_above_hull_meV_per_atom": 22, "magnetic_order": "none"}, "notes_on_the_results": {"notes": ["The free electrons' plasma energy is 5.08 eV (6.1 across c and 1.3 along c). The plasmon is given for light polarised across c, where the crystal conducts best. With the transitions between bands, the lowest plasmon lies at 12.30 eV, where that polarisation's ε₁ rises through zero and ε₂, with the free electrons' part, is 0.30.", "Up to 8 eV, the mean ε₂ of the transitions between bands has a local peak of 25 at 2.0 eV. For light polarised across c, the ε₂ of the transitions between bands is already over 1 at 0.3 eV, the lowest energy that is looked at, so no onset is given. A clear window, in which it stays under 1 just above the plasmon, is looked for only where the plasmon lies under 5 eV.", "At 633 nm, by axis, ε is −0.77 + 22i across c and 20 + 31i along c.", "The absorption of a small sphere of it in water has no strong, clear peak between 0.5 and 5 eV, but rises to 90 μm² per μm³ by 5 eV. The sphere's plasmon needs ε₁ near −3.5 and a small ε₂.", "From 0.3 eV, the lowest energy that is looked at, to 1.09 eV the crystal is hyperbolic: ε₁ is negative for one polarisation and positive for another, and in both larger in size than ε₂. The loss matters least at 0.72 eV, where ε is −68 + 26i across c and 23 + 13i along c. Its upper end is set by the negative ε₁, and just beyond it ε is −19 + 19i across c."]}, "run_times": {"this_property": ["r²SCAN single point with independent-particle optics (10 atoms, 256 k-points, 128-point k-mesh for the optics, 144 bands, k·p interpolation between the k-points): 2.1 min on 4 vCPUs (AMD EPYC)."]}}